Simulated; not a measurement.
{"formula": "K4SI2", "space_group": "I4/mmm", "property": "effective masses", "method": {"name": "r²SCAN+rVV10 without spin–orbit coupling or phonons, as the bare bands' conductivity masses, averaged over each edge's carriers at 300 K", "program": "The DFT code and BoltzTraP2 26.3.1", "known_error": "In our tests against HSE06 with spin–orbit coupling, r²SCAN's mean masses were 8% off for the electrons of 12 semiconductors and 13% off for the holes of nine, which were mostly too light."}, "notes": ["A carrier's mass is the harmonic mean over directions.", "The distance to the next band is the least at one k-point, among the states within 0.1 eV of the edge.", "Spin–orbit coupling on its heavy atoms can change the masses markedly.", "Spin–orbit coupling splits a degenerate valence top, and can make the holes' density-of-states mass lighter.", "Values are capped at 50 mₑ. A heavier mass is only rough, and the interpolation's noise can make it far too light.", "The remaining notes are on the crystal's structure and ground state.", "The gap in r²SCAN+rVV10 is typically 20 to 30% too narrow, by our tests."], "structure": {"cell": {"a": 5.85, "c": 17.849}, "sites": [["K", "4c", 0, 0.5, 0], ["K", "4e", 0, 0, 0.1665], ["S", "2a", 0, 0, 0], ["I", "4e", 0, 0, 0.3599]], "relaxed_in": "r²SCAN+rVV10", "starting_structure": "a calculated one from the Alexandria database"}, "values": {"electron_mass_mₑ": 0.41, "electron_masses_by_direction_mₑ": {"in the ab plane": 0.39, "along c": 0.46}, "electron_density_of_states_mass_mₑ": 0.4, "effective_density_of_conduction_states_at_300_K_per_cm3": 6.4e+18, "conduction_bottom_at": "Γ", "distance_to_the_next_conduction_band_eV": 1.51, "hole_mass_mₑ": 1.6, "hole_masses_by_direction_mₑ": {"in the ab plane": 1.1, "along c": "over 50"}, "hole_density_of_states_mass_mₑ": 4.9, "effective_density_of_valence_states_at_300_K_per_cm3": 2.7e+20, "valence_top_at": "Γ", "distance_to_the_next_valence_band_eV": 0.0}, "ground_state": {"method": "r²SCAN+rVV10", "program": "dft", "energy_above_hull_meV_per_atom": 87, "magnetic_order": "none"}, "notes_on_the_results": {"notes": ["Holes, whose edge lies at Γ: 1.08 mₑ in the ab plane and 100 along c, with a harmonic mean of 1.61. Their density-of-states mass, with all bands and valleys, is 4.88 mₑ. Two bands meet at the edge, to within 5 meV."]}, "run_times": {"this_property": ["r²SCAN+rVV10 single point with band energies (7 atoms, 32 k-points, bands at 27 k-points): 11 s on 4 vCPUs (Intel Xeon).", "r²SCAN+rVV10 single point with band energies, 5 runs (7 atoms, 32 k-points): from 9 s (bands at 320 k-points) to 17 s (bands at 194 k-points) on 16 vCPUs, summing to 63 s.", "BoltzTraP2, band interpolation and Boltzmann transport (7 atoms, 3 bands, 563 irreducible k-points): 13 s on 4 vCPUs (Intel Xeon).", "Together these used 18 vCPU-minutes."]}}